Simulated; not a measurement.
{"formula": "YFe2", "space_group": "Fd-3m", "property": "relaxed structure and ground state", "method": {"name": "PBE", "program": "VASP 6.6.1", "in_general": "The crystal is relaxed with density functional theory in VASP, a plane-wave PAW code, using PBE, a GGA functional, with spin. DFT starts from a learned potential's guess (PET-MAD or PET-OMat) where that lies near the starting structure, and from the starting structure too where the guess goes far. A few collinear magnetic orders are tried wherever a moment survives, and the relaxation keeps the starting symmetry unless such an order lowers it. All this is at 0 K, for perfectly ordered crystals, without zero-point energy, spin–orbit coupling, a Hubbard U or long-range dispersion forces. VASP gives the energies, forces and stresses, and our own optimiser moves the atoms and the cell, with the stress corrected for the finite cutoff."}, "values": {"volume_Å3_per_atom": 16.04, "density_g_per_cm3": 6.92, "formation_energy_eV_per_atom": -0.068, "band_gap_eV": 0.0, "magnetic_order": "ferromagnetic", "net_spin_moment_μB_per_formula_unit": 3.14, "largest_atomic_spin_moment_μB": 1.94}, "structure": {"origin_choice": 2, "cell": {"a": 7.274}, "sites": [["Y", "8a", 0.125, 0.125, 0.125], ["Fe", "16d", 0.5, 0.5, 0.5]], "relaxed_in": "PBE", "starting_structure": "a calculated one from the Materials Project", "before_relaxation": {"space_group": "Fd-3m", "origin_choice": 2, "cell": {"a": 7.349}, "sites": [["Y", "8a", 0.125, 0.125, 0.125], ["Fe", "16d", 0.5, 0.5, 0.5]]}}, "notes_on_the_results": {"notes": ["Relaxed YFe₂: space group Fd-3m, 6 atoms in the primitive cell, 16.04 Å³ per atom, 6.92 g/cm³", "Neighbours: Y has 12 Fe at 3.02 Å and 4 Y at 3.15 Å. Fe has 6 Fe at 2.57 Å and 6 Y at 3.02 Å [icosahedron].", "Formation energy: −0.068 eV per atom, from hcp Y (space group P6_3/mmc) and ferromagnetic bcc Fe (space group Im-3m).", "Magnetism: ferromagnetic, with a net moment of 3.14 μB per formula unit (μ₀M = 0.762 T). The moments within atomic spheres, whose radii are about 0.4 of each atom's shortest bond and so grow with it, are Y −0.33, Fe 1.94 μB. The opposed moments on Y are too small to count in the order's name, and over 0.5 μB they would make it ferrimagnetic.", "This is the lowest state found from 12 collinear starts. On the structure relaxed from parallel spins, rougher runs with fewer k-points give the states these energies in meV per Fe, by the share of Fe–Fe pairs that are opposed: parallel, 0; 1/4 at 2.57 Å and half at 4.45 Å, +82; 1/3 at 2.57 Å and 2/3 at 4.45 Å, +102; 2/3 at 2.57 Å and 2/3 at 4.45 Å (1.5 μB on Fe), +179. With each relaxed and with the full k-points, the best other state lies 77 meV per Fe higher. The list leaves out further states, from +193 up.", "Band gap (PBE): none, so it is a metal. The density of states at the Fermi level, averaged over about 0.1 eV, is 1.19 per eV per atom. Its spin polarisation is 1%, in favour of the majority spin."]}, "run_times": {"this_calculation": ["VASP, PBE single point, 15 runs: from 23 s (6 atoms, 6×6×6 k-mesh, light settings) to 9.5 min (12 atoms, 108 k-points, spin-polarised, light settings) on 16 vCPUs, summing to 39 min.", "The learned potential PET-OMat, finite-difference Hessian to precondition DFT's relaxation, 2 runs: 10 s (12 atoms) and 11 s (6 atoms) on 4 vCPUs (AMD EPYC).", "VASP, PBE relaxation, 2 runs (spin-polarised): 2.9 min (6 atoms, 6×6×6 k-mesh, 3 steps) and 9.3 min (12 atoms, 108 k-points, 5 steps) on 16 vCPUs.", "VASP, PBE single point with band energies (6 atoms, 8×8×8 k-mesh, bands at 51 k-points, spin-polarised): 2.7 min on 16 vCPUs (AMD EPYC).", "Together these used 14 vCPU-hours."]}}